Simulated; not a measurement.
{"material": "amorphous SiO₂/largely crystalline HfO₂ with an oxide layer of 50% Ga and 50% Li", "family": "dipole layers between amorphous silica and largely crystalline hafnia", "design": {"dopant": "Li", "codopant": "Ga", "share": 50}, "added_cations_1e14_per_cm2": {"Ga": 3.63, "Li": 3.63}, "method": "Learned potentials made this structure. NEP89 quenched the two films, and PET-MAD relaxed them, and then, with every mass set to 25 u, melted the middle of the stack at 5000 K, held it at 3200 K for 4.5 ps, cooled it to 1400 K in 9 ps and then to 100 K, and relaxed it. r²SCAN at 500 eV (PAW, Γ point, dipole correction) then relaxed it for up to 12 steps, towards 0.12 eV/Å. Atoms tagged 0 stayed where the potentials put them, and those tagged 2 moved as one body. The undoped stacks' and crystalline oxides' values were calculated beforehand in the DFT code, with the same PAW files. A threshold shift is the vacuum step of a blank, which is the same stack with a layer of HfO₂, less this stack's.", "check_against_measurements": "This method missed its check: for six elements, differences between mean shifts were 0.32 V off, where 0.25 was allowed and predicting no change gives 0.44. That supports a large change's direction, and not its size. The other quantities are unchecked. No measured shift was compared for Ga. No measured shift was compared for Li.", "limits": "There is no silicon channel, gate metal or fixed charge, and the layer was put at the interface by hand. The potentials have no explicit long-range electrostatics. PET-MAD's energies favour large dipoles more than r²SCAN's do, so it probably exaggerates differences between layers. The slab's free faces can set its gap. The melt's height is fixed by an assumed volume for each oxide, which the added thickness mostly repeats.", "note": "This is one small glass. Its step scatters from glass to glass by 0.6 to 1.2 V, depending on the layer, so only the mean of many is a prediction. A state's shares are as the DFT code divides it among the atoms, and another division would give other shares.", "zero_of_the_shifts": "The blank only adds HfO₂ to HfO₂, which should shift nothing, yet its vacuum step lies 0.26 ± 0.05 V from that of the stack with no layer, for an unknown cause. So the zero of these shifts is unsure by about that much, and those from the blank were mostly more negative than the measured ones.", "threshold_shift_of_all_cells_V": {"mean": -0.603, "standard_error": 0.082, "cells": 127, "mean_from_the_stack_with_no_layer": -0.336}, "r2SCAN": {"vacuum_step_hafnia_less_silica_eV": -1.271, "slab_gap_eV": 3.685, "highest_filled_state_shares": {"Si": 0.05, "O": 0.94, "Hf": 0.0, "Li": 0.02, "Ga": 0.0}, "lowest_empty_state_shares": {"Si": 0.02, "O": 0.54, "Hf": 0.28, "Li": 0.02, "Ga": 0.15}, "threshold_shift_V": -0.646, "largest_force_left_eV_per_angstrom": 0.076, "dopants": {"Ga": {"effective_coordination_number": 3.93, "oxygen_bond_angstrom": 1.855, "share_of_its_oxygens_on_Si": 0.29, "share_of_its_oxygens_on_Hf": 0.71}, "Li": {"effective_coordination_number": 2.88, "oxygen_bond_angstrom": 1.93, "share_of_its_oxygens_on_Si": 0.33, "share_of_its_oxygens_on_Hf": 0.67}}, "Si_O_Si_bridges": 42, "oxygens_on_one_Si": 12, "O_O_bonds": 0}, "structure_from_the_learned_potentials": {"cell_angstrom": [10.5, 10.5, 28.0], "elements": "Si Si O O Si O Si O O O O O Si O O O Si O O O O Si O O Si O O O O O Si O O O O O O Si O O Si O O O Si O O O O O O Si O Si O O O Si O Si Si O Si Si Si Si Si O Si O Si O O O O Hf O Hf O O Hf O O Hf Hf Hf O Hf Hf O Hf O O O O O O O O Hf Hf O O O Hf Hf O Hf O O O O O Hf O O Hf Hf O O O Hf O O O O O Hf O O O Hf Hf O O O O Hf Hf Hf O O O O O Li O O O Li Li O O Ga Ga Ga O O Ga Li", "tags": "1110110010101001010011110011100110001110111001110010000001111010000001102221222211111211211112222121222122122211211222111121112111222122112121211111111111111111", "positions_angstrom": [[8.601, 8.77, 11.201], [6.285, 6.43, 12.87], [9.243, 7.797, 10.044], [8.092, 8.083, 7.794], [0.034, 1.856, 8.629], [7.074, 9.282, 11.267], [3.524, 4.917, 7.819], [3.116, 3.634, 6.875], [10.286, 0.378, 8.191], [4.098, 6.416, 5.327], [4.038, 3.259, 11.4], [0.769, 2.7, 5.898], [10.345, 7.404, 13.242], [2.774, 8.664, 6.297], [2.64, 6.227, 7.46], [7.848, 1.504, 9.641], [5.498, 5.743, 5.959], [9.014, 4.479, 11.092], [1.29, 6.825, 5.371], [4.812, 10.078, 5.891], [2.048, 8.833, 9.988], [2.322, 5.331, 10.46], [5.578, 7.902, 12.847], [2.678, 0.722, 10.592], [6.309, 0.128, 6.085], [5.06, 5.32, 7.466], [4.54, 9.289, 10.714], [1.089, 6.358, 10.049], [3.24, 4.631, 9.359], [6.863, 2.955, 7.529], [2.055, 2.389, 6.854], [5.382, 1.941, 9.632], [1.069, 7.912, 12.284], [10.346, 6.828, 7.712], [1.585, 2.335, 8.412], [8.13, 5.674, 8.806], [7.065, 1.231, 14.451], [8.993, 1.183, 10.734], [6.303, 2.515, 12.288], [6.619, 6.899, 5.903], [7.577, 2.199, 13.272], [10.344, 2.004, 10.292], [3.113, 6.559, 11.247], [3.594, 10.123, 8.326], [2.75, 7.057, 6.066], [7.111, 6.255, 11.462], [6.452, 4.142, 10.234], [9.459, 10.109, 10.841], [6.418, 1.572, 5.326], [9.166, 7.465, 5.471], [8.654, 1.541, 12.262], [3.431, 10.082, 6.72], [10.021, 4.987, 5.961], [7.791, 7.989, 6.186], [2.642, 0.963, 6.356], [6.151, 4.342, 5.352], [6.517, 0.387, 7.67], [1.826, 7.542, 10.916], [8.992, 8.022, 12.581], [3.297, 9.931, 9.894], [5.539, 2.981, 10.915], [9.66, 3.036, 7.881], [7.725, 5.134, 10.381], [9.029, 7.041, 8.633], [10.364, 6.546, 6.101], [6.956, 3.012, 5.895], [6.589, 1.735, 8.556], [8.534, 3.008, 5.499], [9.867, 3.431, 6.306], [7.97, 9.173, 16.41], [5.585, 9.284, 11.973], [7.341, 9.453, 5.633], [5.962, 7.346, 22.668], [8.354, 9.095, 20.661], [3.154, 0.345, 22.615], [4.3, 4.884, 14.88], [5.633, 2.096, 20.857], [9.771, 0.342, 21.146], [5.962, 0.346, 22.668], [3.105, 9.096, 20.658], [1.61, 2.264, 14.82], [7.498, 4.326, 17.031], [2.826, 6.556, 15.279], [3.584, 7.148, 17.188], [1.094, 9.376, 18.802], [7.106, 9.095, 22.245], [8.554, 1.63, 17.323], [7.867, 2.963, 18.565], [4.52, 7.346, 21.141], [2.91, 8.922, 17.859], [1.195, 5.406, 15.861], [10.156, 0.313, 19.076], [1.908, 5.938, 17.589], [5.633, 5.595, 20.856], [3.104, 2.096, 20.659], [0.712, 0.342, 22.671], [3.104, 5.599, 20.659], [7.472, 6.928, 17.989], [8.402, 3.846, 22.62], [9.139, 7.691, 17.321], [1.858, 5.592, 22.246], [5.962, 3.846, 22.67], [0.383, 9.094, 20.858], [1.54, 4.222, 11.319], [7.107, 5.595, 22.246], [1.857, 2.093, 22.246], [0.022, 8.106, 14.664], [7.107, 2.094, 22.246], [0.712, 3.843, 22.674], [3.153, 3.845, 22.614], [4.648, 6.99, 18.925], [2.426, 4.165, 14.716], [8.354, 2.096, 20.662], [4.874, 1.31, 14.522], [5.152, 0.148, 16.294], [3.154, 7.346, 22.617], [9.77, 7.343, 21.146], [4.521, 3.846, 21.142], [4.837, 5.396, 16.803], [9.768, 3.429, 18.879], [9.695, 6.016, 16.2], [6.065, 5.628, 18.39], [0.382, 5.593, 20.859], [5.267, 3.212, 14.855], [8.361, 3.492, 13.939], [10.237, 7.605, 19.009], [0.382, 2.094, 20.861], [2.34, 2.294, 11.678], [3.041, 1.654, 13.398], [4.982, 7.938, 15.944], [0.714, 7.343, 22.671], [1.859, 9.092, 22.245], [9.77, 3.843, 21.147], [2.586, 9.618, 15.195], [8.403, 7.346, 22.621], [8.403, 0.344, 22.619], [1.815, 0.68, 17.931], [8.216, 4.918, 15.298], [4.522, 0.347, 21.143], [0.061, 1.794, 17.662], [5.632, 9.096, 20.855], [0.219, 9.026, 17.048], [8.354, 5.597, 20.661], [3.236, 1.694, 15.877], [0.235, 0.886, 15.593], [3.703, 8.228, 14.447], [5.171, 10.395, 13.038], [7.218, 6.213, 14.232], [5.042, 5.453, 13.156], [8.313, 0.566, 15.789], [1.587, 5.633, 19.351], [6.096, 3.787, 19.147], [10.377, 5.749, 13.492], [6.212, 9.153, 16.269], [0.8, 9.584, 15.401], [10.348, 4.232, 12.279], [0.616, 3.42, 16.326], [0.655, 2.718, 13.029], [3.208, 0.019, 16.746], [0.164, 9.526, 9.254]]}, "structure_after_r2SCAN": {"cell_angstrom": [10.5, 10.5, 28.0], "elements": "Si Si O O Si O Si O O O O O Si O O O Si O O O O Si O O Si O O O O O Si O O O O O O Si O O Si O O O Si O O O O O O Si O Si O O O Si O Si Si O Si Si Si Si Si O Si O Si O O O O Hf O Hf O O Hf O O Hf Hf Hf O Hf Hf O Hf O O O O O O O O Hf Hf O O O Hf Hf O Hf O O O O O Hf O O Hf Hf O O O Hf O O O O O Hf O O O Hf Hf O O O O Hf Hf Hf O O O O O Li O O O Li Li O O Ga Ga Ga O O Ga Li", "tags": "1110110010101001010011110011100110001110111001110010000001111010000001102221222211111211211112222121222122122211211222111121112111222122112121211111111111111111", "positions_angstrom": [[8.532, 8.785, 11.146], [6.183, 6.425, 12.733], [9.232, 7.801, 10.035], [8.092, 8.083, 7.794], [0.032, 1.85, 8.611], [7.01, 9.309, 11.149], [3.524, 4.917, 7.819], [3.116, 3.634, 6.875], [10.274, 0.385, 8.149], [4.098, 6.416, 5.327], [3.949, 3.219, 11.322], [0.769, 2.7, 5.898], [10.237, 7.371, 13.112], [2.774, 8.664, 6.297], [2.64, 6.227, 7.46], [7.838, 1.524, 9.625], [5.498, 5.743, 5.959], [8.89, 4.376, 11.037], [1.29, 6.825, 5.371], [4.812, 10.078, 5.891], [1.969, 8.796, 9.877], [2.249, 5.32, 10.425], [5.533, 7.913, 12.744], [2.58, 0.662, 10.559], [6.309, 0.128, 6.085], [5.06, 5.32, 7.466], [4.452, 9.236, 10.665], [1.005, 6.317, 9.972], [3.22, 4.646, 9.354], [6.863, 2.955, 7.529], [2.055, 2.389, 6.854], [5.345, 1.928, 9.58], [0.912, 7.958, 12.143], [10.346, 6.828, 7.712], [1.585, 2.335, 8.412], [8.13, 5.674, 8.806], [6.961, 1.251, 14.358], [8.973, 1.176, 10.709], [6.258, 2.53, 12.176], [6.619, 6.899, 5.903], [7.498, 2.195, 13.18], [10.337, 1.982, 10.276], [2.989, 6.57, 11.224], [3.594, 10.123, 8.326], [2.75, 7.057, 6.066], [7.078, 6.272, 11.368], [6.336, 4.182, 10.154], [9.427, 10.102, 10.8], [6.418, 1.572, 5.326], [9.166, 7.465, 5.471], [8.597, 1.488, 12.233], [3.431, 10.082, 6.72], [10.021, 4.987, 5.961], [7.791, 7.989, 6.186], [2.642, 0.963, 6.356], [6.151, 4.342, 5.352], [6.517, 0.387, 7.67], [1.709, 7.527, 10.822], [8.863, 8.033, 12.542], [3.219, 9.89, 9.859], [5.457, 2.997, 10.837], [9.66, 3.036, 7.881], [7.651, 5.113, 10.324], [9.029, 7.041, 8.633], [10.364, 6.546, 6.101], [6.956, 3.012, 5.895], [6.589, 1.735, 8.556], [8.534, 3.008, 5.499], [9.867, 3.431, 6.306], [7.828, 9.11, 16.138], [5.532, 9.292, 11.882], [7.341, 9.453, 5.633], [5.743, 7.21, 22.383], [8.135, 8.959, 20.376], [2.936, 0.209, 22.331], [4.161, 4.893, 14.635], [5.414, 1.96, 20.572], [9.552, 0.206, 20.861], [5.742, 0.21, 22.384], [2.886, 8.96, 20.374], [1.52, 2.209, 14.716], [7.287, 4.212, 16.884], [2.678, 6.536, 15.02], [3.431, 7.097, 16.953], [0.923, 9.282, 18.565], [6.887, 8.959, 21.961], [8.369, 1.526, 17.108], [7.62, 2.806, 18.356], [4.301, 7.21, 20.857], [2.759, 8.879, 17.604], [1.048, 5.375, 15.594], [9.965, 0.191, 18.813], [1.738, 5.936, 17.326], [5.414, 5.459, 20.571], [2.885, 1.96, 20.374], [0.494, 0.206, 22.387], [2.885, 5.463, 20.374], [7.287, 6.804, 17.616], [8.184, 3.71, 22.335], [8.976, 7.608, 17.044], [1.639, 5.456, 21.962], [5.743, 3.71, 22.385], [0.164, 8.958, 20.574], [1.457, 4.199, 11.249], [6.888, 5.459, 21.962], [1.638, 1.957, 21.961], [-0.044, 7.994, 14.56], [6.888, 1.958, 21.962], [0.493, 3.707, 22.389], [2.934, 3.709, 22.33], [4.492, 6.921, 18.678], [2.313, 4.115, 14.525], [8.135, 1.96, 20.377], [4.782, 1.325, 14.414], [5.021, 0.082, 16.132], [2.935, 7.21, 22.333], [9.551, 7.207, 20.862], [4.302, 3.71, 20.857], [4.668, 5.352, 16.569], [9.526, 3.332, 18.647], [9.527, 5.905, 15.984], [5.89, 5.518, 18.163], [0.163, 5.457, 20.575], [5.171, 3.242, 14.668], [8.294, 3.495, 13.812], [10.023, 7.486, 18.74], [0.162, 1.958, 20.576], [2.245, 2.266, 11.59], [2.958, 1.631, 13.292], [4.806, 7.897, 15.682], [0.495, 7.207, 22.386], [1.64, 8.956, 21.96], [9.551, 3.707, 20.862], [2.426, 9.691, 14.96], [8.184, 7.21, 22.336], [8.184, 0.208, 22.334], [1.634, 0.616, 17.727], [7.999, 4.862, 15.194], [4.302, 0.211, 20.858], [-0.131, 1.73, 17.466], [5.413, 8.96, 20.571], [0.06, 8.959, 16.83], [8.135, 5.461, 20.376], [3.168, 1.707, 15.782], [0.059, 0.849, 15.414], [3.51, 8.242, 14.25], [5.125, 10.414, 12.931], [7.046, 6.182, 14.123], [4.934, 5.438, 12.905], [8.226, 0.466, 15.573], [1.363, 5.485, 19.054], [5.826, 3.656, 18.886], [10.326, 5.729, 13.317], [6.07, 9.076, 16.002], [0.654, 9.562, 15.216], [10.252, 4.169, 12.192], [0.522, 3.375, 16.172], [0.56, 2.663, 12.932], [3.067, -0.005, 16.568], [0.106, 9.528, 9.215]]}, "run_times": ["melt and quench of 2 cells with the learned potential PET-MAD, 64 runs (160 atoms): 3,092 to 6,317 s each on 4 vCPUs (AMD EPYC, Intel Xeon).", "r²SCAN relaxation, 128 runs (160 atoms): 94 to 675 s each on 16 vCPUs (AMD EPYC, Intel Xeon).", "HSE06 single point, 4 runs (160 atoms): 408 to 799 s each on 16 vCPUs (AMD EPYC, Intel Xeon)."]}